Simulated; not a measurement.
{"reaction": "In(Me-amd)3 + H2O → In(OH)(Me-amd)2 + HMe-amd", "what": "Exchange of Me-amd in tris(N,N'-dimethylacetamidinato)indium with H2O, in the gas", "ligands": {"Me-amd": "N,N'-dimethylacetamidinato", "OH": "hydroxo"}, "about": "Each species is calculated as one uncharged molecule in vacuum, in its lowest form found, whatever its form in a real solid, liquid or vapour. Molecules are chosen to fill series, and some have never been made.", "series": ["Exchange of Me-amd in M(Me-amd)3 with H2O, in the gas", "Exchange of X in InX3 with H2O, in the gas"], "method": {"program": "The DFT code, in Gaussian basis sets, with all electrons and scalar relativity (X2C).", "structures": "Shapes, conformers and spins were searched with the learned potential OrbMol-v2. The lowest few of each spin were then relaxed in PBE0-D3(BJ), which also gave the harmonic vibrations. That used x2c-TZVPPall on C and H, and the energies' basis on other atoms.", "energies": "Single points on those structures, each with a search for lower electronic states, in x2c-TZVPPall (quadruple zeta from K on) with added diffuse functions, and with no counterpoise correction. Open shells are unrestricted, and so is a singlet where that lowers it. Each species has the spin that is lowest in ωB97M-V, which is the main method. ωB97M(2) is a double hybrid.", "thermal_terms": "An ideal gas at 1 bar, of rigid rotors with PBE0-D3(BJ)'s unscaled harmonic vibrations. The entropy of modes under about 100 cm⁻¹ is damped by Grimme's formula. Only one conformer counts, so entropies and free energies of floppy molecules are rough. All the methods share these terms, and the spin–orbit shift.", "charges_and_bond_orders": "Intrinsic charges and spin populations come from the DFT code's own form of intrinsic atomic orbitals, and bond orders are Wiberg–Mayer indices in similar orbitals.", "spin_orbit_coupling": "Its shift is that of self-consistent two-component PBE0, in a triple-zeta basis with spin–orbit core potentials on heavy atoms. A light degenerate radical has its first-order lowering instead, and a free F, Cl or Br atom has its hydride's shift plus that lowering (an atom's from the DFT code's built-in PBE atom)."}, "check_against_measurements": "This reaction counts as unchecked, as the check had too few cases like it. On 30 measured exchange enthalpies (nearly all the mean, per ligand, of replacing all of a centre's halides, methyls or hydrides with HF or water), ωB97M-V is off by a mean of 5 kJ/mol (11%), and passes the marks that were set beforehand.", "check_of_the_search": "Of 139 random reactions that were searched again, with 2.5 times the effort and other random starts, 0 of 263 species and 2 of 32 saddles came out over 4 kJ/mol lower. The largest fall in a barrier was 41 kJ/mol (13%). The reaction enthalpies moved by a mean of 0.1 kJ/mol (0.04%). That leaves out 1 whose repeat hadn't ended.", "products_less_reactants": {"enthalpy_at_298_K_kJ_per_mol": {"ωB97M-V": 33.8, "PBE0-D3(BJ)": 34.5, "r²SCAN-D4": 34.9, "ωB97M(2)": 35.5}, "agreement": "The 4 values agree on its sign. They span 2 kJ/mol, or 5% of ωB97M-V's.", "its_parts_kJ_per_mol": {"ωB97M-V electronic energy": 30.3, "spin–orbit shift": -0.1, "PBE0-D3(BJ) zero-point energy": 8.7, "heating to 298 K": -5.1}, "PBE0-D3(BJ)_entropy_at_298_K_J_per_mol_K": 53, "ωB97M-V_Gibbs_energy_at_1_bar_kJ_per_mol": {"298 K": 18, "500 K": 5, "700 K": -9}, "D3(BJ)_dispersion's_part_of_PBE0's_value_kJ_per_mol": 15.9}, "barrier": {"path": "One step, in the reactant's spin, in which one molecule of the co-reactant binds to the centre, and passes a hydrogen to the leaving ligand's donor atom. No other mechanism was searched, and one may be faster. Any complex of the two reactants isn't calculated here. Where a Lewis acid meets a base such as NH3 or H2O, the barrier from their complex can be higher by 100 kJ/mol or more.", "no_result": "In 32 tries the learned potential OrbMol-v2 found no saddle point that joins these reactants and products. That doesn't show that there is none."}, "species": [{"species": "In(Me-amd)3", "name": "tris(N,N'-dimethylacetamidinato)indium", "formula": "C12H27InN6", "spin": "singlet", "starts_relaxed": {"by the learned potential": 32, "by DFT, until clearly higher": 1}, "in_PBE0-D3(BJ)": {"bonds_to_the_centre": [{"ligand": "Me-amd", "count": 3, "binds": "by 2 of its 2 possible donor atoms", "distances_Å": {"In–N": [2.238, 2.243]}, "sum_of_those_bonds'_orders": 0.84, "ligand's_intrinsic_charge_e": -0.36}], "angles_degrees": {"N–In–N": [59, 101, 106, 149, 150]}, "centre's_charge_e": {"intrinsic": 1.09, "Bader": 1.83}, "dipole_moment_D": 0.01, "highest_filled_level_eV": -5.35, "orbital_gap_eV": 5.06, "zero_point_energy_kJ_per_mol": 1028.2, "entropy_at_298_K_J_per_mol_K": 749, "strongest_harmonic_infrared_bands_[cm⁻¹,km/mol]": [[1271, 246], [1437, 203], [1601, 254], [1625, 1123], [2978, 757]], "atoms_Å": "In 0.000 0.000 0.000; C 2.303 0.044 -2.626; N 1.784 -0.281 -1.330; C 2.391 -1.081 -0.476; C 3.733 -1.698 -0.713; N 1.709 -1.299 0.633; C 2.221 -2.087 1.713; H 3.235 0.623 -2.584; H 1.569 0.657 -3.150; H 2.487 -0.839 -3.252; H 3.659 -2.787 -0.668; H 4.426 -1.394 0.075; H 4.153 -1.415 -1.675; H 3.160 -1.693 2.127; H 1.492 -2.091 2.523; H 2.402 -3.134 1.433; C 1.183 3.223 0.635; N 0.432 2.024 0.862; C -0.285 1.802 1.946; C -0.468 2.794 3.050; N -0.848 0.607 1.981; C -1.714 0.193 3.042; H 1.916 3.430 1.425; H 0.550 4.114 0.526; H 1.742 3.112 -0.295; H -0.141 2.365 3.999; H -1.527 3.037 3.159; H 0.084 3.714 2.872; H -2.084 -0.810 2.824; H -2.593 0.841 3.160; H -1.209 0.148 4.017; C -1.836 -2.925 -0.509; N -1.487 -1.544 -0.657; C -2.098 -0.716 -1.482; C -3.279 -1.088 -2.322; N -1.578 0.497 -1.509; C -2.134 1.559 -2.291; H -1.788 -3.487 -1.451; H -1.127 -3.392 0.175; H -2.838 -3.074 -0.085; H -3.057 -0.919 -3.378; H -3.570 -2.127 -2.187; H -4.129 -0.451 -2.070; H -1.554 2.466 -2.117; H -2.106 1.358 -3.371; H -3.176 1.788 -2.028"}}, {"species": "H2O", "name": "water", "formula": "H2O", "smiles": "O", "spin": "singlet"}, {"species": "In(OH)(Me-amd)2", "name": "bis(N,N'-dimethylacetamidinato)(hydroxo)indium", "formula": "C8H19InN4O", "spin": "singlet", "starts_relaxed": {"by the learned potential": 32, "by DFT, until clearly higher": 1}, "in_PBE0-D3(BJ)": {"bonds_to_the_centre": [{"ligand": "OH", "count": 1, "distances_Å": {"In–O": 2.007}, "bond_order": 0.74, "relaxed_force_constant_N_per_m": 269, "ligand's_intrinsic_charge_e": -0.52}, {"ligand": "Me-amd", "count": 1, "binds": "by 2 of its 2 possible donor atoms", "distances_Å": {"In–N": [2.194, 2.233]}, "sum_of_those_bonds'_orders": 0.89, "ligand's_intrinsic_charge_e": -0.32}, {"ligand": "Me-amd", "count": 1, "binds": "by 2 of its 2 possible donor atoms", "distances_Å": {"In–N": [2.196, 2.257]}, "sum_of_those_bonds'_orders": 0.86, "ligand's_intrinsic_charge_e": -0.35}], "angles_degrees": {"N–In–N": [60, 102, 103, 120, 147], "N–In–O": [105, 108, 119, 120]}, "centre's_charge_e": {"intrinsic": 1.19, "Bader": 1.82}, "dipole_moment_D": 4.14, "highest_filled_level_eV": -5.74, "orbital_gap_eV": 5.37, "zero_point_energy_kJ_per_mol": 720.9, "entropy_at_298_K_J_per_mol_K": 631, "strongest_harmonic_infrared_bands_[cm⁻¹,km/mol]": [[1277, 137], [1438, 203], [1615, 909], [2985, 235], [2994, 202]], "atoms_Å": "In 0.000 0.000 0.000; O -1.572 1.084 -0.617; H -1.722 1.837 -0.045; C -0.560 -3.174 1.196; N -0.222 -2.170 0.230; C 0.166 -2.432 -1.008; C 0.239 -3.807 -1.586; N 0.484 -1.359 -1.705; C 0.855 -1.421 -3.088; H -1.460 -3.741 0.926; H -0.763 -2.686 2.150; H 0.251 -3.891 1.370; H 1.237 -3.996 -1.984; H -0.001 -4.574 -0.854; H -0.460 -3.891 -2.422; H 0.071 -1.858 -3.720; H 1.033 -0.410 -3.454; H 1.775 -1.996 -3.256; C 3.153 1.346 -0.212; N 1.924 0.969 0.425; C 1.686 1.109 1.719; C 2.653 1.721 2.680; N 0.509 0.655 2.099; C 0.062 0.730 3.460; H 4.030 0.853 0.226; H 3.110 1.047 -1.259; H 3.331 2.428 -0.193; H 2.929 0.992 3.446; H 3.557 2.072 2.189; H 2.184 2.562 3.196; H 0.695 0.156 4.149; H -0.945 0.318 3.527; H 0.014 1.760 3.839"}}, {"species": "HMe-amd", "name": "N,N'-dimethylacetamidine", "formula": "C4H10N2", "smiles": "CN=C(C)NC", "spin": "singlet"}], "run_times": ["search over shapes, conformers and spins, with the learned potential OrbMol-v2, 4 runs (3 to 46 atoms): 13 to 531 s each on 4 vCPUs (AMD EPYC).", "PBE0-D3(BJ) relaxations and vibrations, in the DFT code (46 atoms): 868 s on 32 vCPUs (Intel Xeon).", "single points in four functionals, with PBE0's charges and bond orders, in the DFT code (46 atoms): 575 s on 32 vCPUs (Intel Xeon).", "PBE0-D3(BJ) relaxations and vibrations, in the DFT code, 2 runs (3 to 16 atoms): 7 to 44 s each on 4 vCPUs (AMD EPYC).", "single points in four functionals, with PBE0's charges and bond orders, in the DFT code, 2 runs (3 to 16 atoms): 13 to 51 s each on 4 vCPUs (AMD EPYC).", "PBE0-D3(BJ) relaxations and vibrations, in the DFT code (33 atoms): 389 s on 16 vCPUs (AMD EPYC).", "single points in four functionals, with PBE0's charges and bond orders, in the DFT code (33 atoms): 259 s on 16 vCPUs (AMD EPYC).", "PBE0 single points without and with spin–orbit coupling, in the DFT code, 2 runs (33 to 46 atoms): 24 to 52 s each on 16 vCPUs (AMD EPYC).", "PBE0 single points without and with spin–orbit coupling, in the DFT code, 2 runs (3 to 16 atoms): 3 to 6 s each on 4 vCPUs (AMD EPYC).", "search for the saddle point, with the learned potential OrbMol-v2 (49 atoms): 3,778 s on 4 vCPUs (AMD EPYC)."]}